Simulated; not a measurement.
{"formula": "K2SiAs2", "space_group": "Ibam", "property": "orbital make-up of the electronic states", "method": {"name": "r²SCAN+rVV10, with Löwdin's projections of the states", "program": "our DFT code", "known_error": "In our tests on 61 crystals, our DFT code and VASP agreed within 0.05 eV on a centre and 1 point on a share nine times in ten, but another choice of orbitals often changes a share by 10 to 60% of itself, and typically moves a centre by 0.1 eV, or by 0.3 for an early metal's d and 0.7 for a metal's p."}, "notes": ["Our DFT code projects the states on free atoms' orbitals, made orthogonal by Löwdin's method, and our own script averages over energy, so counts and shares are approximate.", "A shell's centre is the mean energy of the middle 80% of its filled states, over all its element's atoms, and its marks are the means around their 10% and 90% points. Its count includes its share of the bonds, so a formally empty shell has one too.", "Energies are from the valence-band top, and states are counted down to −17 eV. A shell may have gaps between its marks, so its centre is a mean and needn't be a level. Weight in a distant band can pull a mark far out, and the centre too.", "The shares of the highest filled and the lowest empty state are means over any states that are degenerate with them. Those within 0.3 eV can differ, since a flatter band nearby can outweigh that state.", "The remaining notes are on the crystal's structure and ground state.", "The gap in r²SCAN+rVV10 is typically 20 to 30% too narrow, by our tests."], "caution": "Some of these results are doubtful; see the notes after them.", "structure": {"cell": {"a": 6.932, "b": 13.216, "c": 6.323}, "sites": [["K", "8j", 0.1629, 0.3563, 0], ["Si", "4a", 0, 0, 0.25], ["As", "8j", 0.1688, 0.101, 0]], "relaxed_in": "r²SCAN+rVV10", "starting_structure": "a calculated one from the Materials Project"}, "values": {"filled_shells": {"K 3p": {"electrons_per_atom": 6.0, "centre_eV": -14.68, "lower_mark_eV": -14.8, "upper_mark_eV": -14.6}, "Si 3p": {"electrons_per_atom": 2.5, "centre_eV": null, "lower_mark_eV": null, "upper_mark_eV": -1.9}, "As 4s": {"electrons_per_atom": 1.7, "centre_eV": -10.1, "lower_mark_eV": -12.5, "upper_mark_eV": -5.0}, "As 4p": {"electrons_per_atom": 4.1, "centre_eV": -2.15, "lower_mark_eV": -5.5, "upper_mark_eV": -0.6}}, "shares_within_0.3_eV_of_the_valence_band_top_percent": {"As 4p": 96, "the rest": 4}, "shares_within_0.3_eV_of_the_conduction_band_bottom_percent": {"As 4p": 32, "Si 3p": 8, "As 4s": 2, "the rest": 57}, "shares_of_the_highest_filled_state_percent": {"As 4p": 98, "the rest": 2}, "shares_of_the_lowest_empty_state_percent": {"As 4p": 27, "Si 3p": 9, "As 4s": 4, "the rest": 60}}, "ground_state": {"method": "r²SCAN+rVV10", "program": "our DFT code", "energy_above_hull_meV_per_atom": 0, "magnetic_order": "none"}, "notes_on_the_results": {"notes": ["Part of Si 3p lies far down, among the s bands, which pull its lower mark down to −11.1 eV, and can pull its centre too, which comes out at −4.98 eV, so neither is given as a value.", "The highest energy at which K 3p holds most of the states is −14.57 eV, and the next band begins 1.60 eV above that.", "The rest of the states lies in shells that aren't named, such as most elements' outer s, or in no orbital, as between the atoms. At the conduction-band bottom it is so large that the named shells are a poor description. Most metals' empty p shells aren't projected on, so their neighbours' counts and shares take in part of that weight."]}, "run_times": {"this_property": ["Our DFT code, r²SCAN+rVV10 single point with density of states (10 atoms, 5×5×5 k-mesh, 10×10×10 k-mesh for the density of states): 28 s on 16 vCPUs (AMD EPYC)."]}}